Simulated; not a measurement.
{"formula": "SnCl2", "space_group": "Pnma", "property": "an insulator's quasiparticle gap, as photoemission measures it", "method": {"name": "G₀W₀, starting from the crystal as relaxed in r²SCAN+rVV10", "program": "dft", "settings": {"start": "r²SCAN"}, "as_run": ["G₀W₀ from r²SCAN, by the DFT code, on the structure that r²SCAN+rVV10 relaxed in the DFT code, with the screening's full dependence on frequency and without spin–orbit coupling or phonons."], "by_quantity": ["band gap, least direct gap: G₀W₀ from r²SCAN"], "in_general": "One step of many-body perturbation theory corrects a starting functional's band edges for screened exchange and correlation. Excitons, phonons and spin–orbit coupling, which usually lower absorption edges, are left out. Started from r²SCAN it averaged 0.1 eV above 24 simple solids' measured gaps, and started from HSE06 0.3, scattering by 0.2. From r²SCAN, shallow filled d levels left gaps too narrow, by 1.4 eV in CuCl and 0.5 in ZnO, probably partly because our basis is incomplete. The DFT code calculates the quasiparticle levels. Our own scripts extrapolate them in plane waves and k-points, interpolate the corrections onto the crystal's denser bands, and for heavy atoms may estimate spin–orbit coupling from its effect in r²SCAN."}, "notes": ["G₀W₀ from r²SCAN, by the DFT code, on the structure that r²SCAN+rVV10 relaxed in the DFT code, with the screening's full dependence on frequency and without spin–orbit coupling or phonons."], "values": {"band_gap_by_G₀W₀_from_r²SCAN_in_eV": 4.79, "least_direct_gap_by_G₀W₀_from_r²SCAN_in_eV": 5.01, "excess_of_the_least_direct_gap_over_the_band_gap_by_G₀W₀_from_r²SCAN_in_eV": 0.22}, "structure": {"cell": {"a": 7.828, "b": 4.315, "c": 9.305}, "sites": [["Sn", "4c", 0.2306, 0.25, 0.0708], ["Cl", "4c", 0.0226, 0.25, 0.848], ["Cl", "4c", 0.143, 0.25, 0.4222]], "relaxed_in": "r²SCAN+rVV10", "starting_structure": "a measured one from the Crystallography Open Database"}, "notes_on_the_results": {"notes": ["Band gap by G₀W₀: 4.79 eV, indirect, from a point near k = (0, 0.31, 0) to the zone-boundary point k = (0.5, 0, 0.5). The least direct gap is 5.01 eV, at a point near k = (0.43, 0, 0.22). Here k is in the reciprocal axes of the conventional cell.", "In r²SCAN without rVV10, G₀W₀'s two edge states lie 3.41 eV apart. With bare exact exchange in place of r²SCAN's exchange and correlation they would lie 9.6 eV apart, so screening takes back 4.8 eV. The quasiparticles' weights Z are 0.78 at the top and 0.81 at the bottom.", "Convergence: 20 k-points, with the screening and the empty bands cut off at 100 eV, give an unconverged 4.50 eV. Extrapolating the mesh, from 8 and 20 points, changes that by +0.02 eV. Extrapolating the basis, by runs with harder PAW files and cutoffs of up to 260 eV on a coarser mesh, and by a remainder that is fitted to higher cutoffs in small cells, changes it by +0.28 eV. The numerical error is about ±0.07 eV, mostly from the basis.", "Spin–orbit coupling narrows r²SCAN's gap by 0.06 eV, and with its effect on each edge G₀W₀ would give about 4.74 eV."], "on_the_method": {"caveats": ["The numerical error is about ±0.07 eV, mostly from the basis."], "uncertainty_of_the_calculation": {"band gap": "0.07 eV"}}}, "run_times": {"this_calculation": ["G₀W₀@r²SCAN quasiparticle energies with their ground state, 4 runs (12 atoms): from 63 s (2 k-points, 770 bands, 100 eV screening cutoff) to 9.5 min (2 k-points, 1,585 bands, 165 eV screening cutoff) on 4 vCPUs, summing to 17 min.", "G₀W₀@r²SCAN quasiparticle energies with their ground state, 2 runs (12 atoms): 7.0 min (20 k-points, 770 bands, 100 eV screening cutoff) and 14 min (2 k-points, 3,064 bands, 260 eV screening cutoff) on 16 vCPUs (Intel Xeon).", "r²SCAN+rVV10 single point with band energies, 2 runs (12 atoms, 36 k-points): 15 s (bands at 8 k-points) and 15 s (bands at 4 k-points) on 4 vCPUs (AMD EPYC).", "r²SCAN single point, 2 runs (12 atoms): 7 s (36 k-points) and 16 s (126 k-points) on 4 vCPUs.", "r²SCAN single point with band energies (12 atoms, 36 k-points, bands at 69 k-points): 5 s on 16 vCPUs (AMD EPYC).", "r²SCAN single point with band energies, 5 runs (12 atoms, 36 k-points): from 7 s (bands at 10 k-points) to 13 s (bands at 32 k-points) on 4 vCPUs (AMD EPYC), summing to 47 s.", "r²SCAN+SOC single point with band energies (12 atoms, 36 k-points, with a search for the band edges over many further k-points): 2.6 min on 16 vCPUs (AMD EPYC).", "Together these used 7.6 vCPU-hours."]}}